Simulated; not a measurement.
{"formula": "Cu4Au3Al", "space_group": "P4/mmm", "property": "optical response and colour of a metal", "method": {"name": "r²SCAN", "program": "dft", "known_error": "In our tests on 21 metals, its reflectance near 633 nm missed the measured one by 4 percentage points in the median, but by 19 to 28 in copper, TiN and AuAl₂, and in an earlier test by 38 in VN."}, "notes": ["The spectrum is that of independent particles, without local fields or spin–orbit coupling. The free electrons' damping isn't calculated, but taken as 0.1 eV. The transitions between bands are smeared by 0.1 eV, and their lifetimes, which would smooth peaks and dips, are left out.", "A reflectance is a flat surface's at normal incidence, and the colour is that of its mirror reflection in daylight. They and ε are means over polarisations. The film is free-standing and has that mean ε, and the sunlight is AM1.5G. The sphere is far smaller than the wavelength, and a value for a range is a mean over photon energy.", "r²SCAN puts the filled d bands of Cu and Au too high, so any transitions from them begin too low, in a true metal by some tenths of an eV.", "The lowest plasmon is taken as the first energy at which ε₁ rises through zero with an ε₂ under 2, or under 5 if that zero is sharp."], "structure": {"cell": {"a": 3.138, "c": 11.435}, "sites": [["Cu", "2g", 0, 0, 0.1286], ["Cu", "2g", 0, 0, 0.3888], ["Au", "1c", 0.5, 0.5, 0], ["Au", "2h", 0.5, 0.5, 0.2584], ["Al", "1d", 0.5, 0.5, 0.5]], "relaxed_in": "r²SCAN", "starting_structure": "a calculated one from the Alexandria database"}, "values": {"unscreened_plasma_energy_of_free_electrons_eV": 6.84, "least_unscreened_plasma_energy_over_polarisations_eV": 5.95, "polarisation_of_plasmon_and_onset": "across c", "lowest_plasmon_eV": null, "interband_onset_eV": null, "reflectance_percent": {"450 nm": 61, "550 nm": 72, "633 nm": 78, "650 nm": 79}, "permittivity_at_633_nm": {"ε1": -16, "ε2": 10}, "interband_ε2": {"0.5 eV": 117, "0.75 eV": 60, "1 eV": 47, "1.25 eV": 32, "1.5 eV": 16, "2 eV": 9.9, "3 eV": 6.7, "5 eV": 5.1}, "plasmonic_quality_−ε1/ε2_at_633_nm": 1.5, "colour_CIELAB": {"L*": 88, "a*": 0, "b*": 10, "C*": 10}, "sunlight_absorbed_by_an_opaque_piece_percent": 22, "daylight_through_a_10_nm_film_percent": 34, "width_of_hyperbolic_range_eV": 0.0, "absorption_of_a_small_sphere_in_water_um2_per_um3": {"400 to 700 nm": 24, "700 to 1350 nm": 2.0}, "mean_interband_ε2_from_800_to_2500_nm": 49}, "ground_state": {"method": "r²SCAN", "program": "dft", "energy_above_hull_meV_per_atom": 30, "magnetic_order": "none"}, "notes_on_the_results": {"notes": ["The free electrons' plasma energy is 6.84 eV (7.2 across c and 6.0 along c). The plasmon is given for light polarised across c, where the crystal conducts best. That polarisation's ε₁ first rises through zero at 5.53 eV, but with an ε₂ of 4.4 that is too damped to count as a plasmon. With such a loss a zero counts only if its width is under a fifth of its energy, and this one's width is more than that energy. That polarisation has no plasmon up to 22 eV.", "For light polarised across c, the ε₂ of the transitions between bands is already over 1 at 0.3 eV, the lowest energy that is looked at, so no onset is given.", "At 633 nm, depending on the polarisation, it reflects 79% across c and 75% along c, a contrast of 4 points.", "The absorption of a small sphere of it in water has no strong, clear peak between 0.5 and 5 eV, but rises to 85 μm² per μm³ by 5 eV. The sphere's plasmon needs ε₁ near −3.5 and a small ε₂.", "From 5.54 eV to 5.92 eV, ε₁ is negative for one polarisation and positive for another, and that is the widest of several such stretches. But to count as hyperbolic it has to be larger in size than ε₂ in both, and no such range is 0.05 eV wide. Within that stretch it comes nearest at 5.68 eV, where ε is 0.10 + 4.6i across c and −0.62 + 5.6i along c.", "The remaining notes are on the crystal's structure and ground state.", "Another structure of this formula, one from Alexandria in space group Immm, lies 16 meV per atom below the crystal."]}, "run_times": {"this_property": ["r²SCAN single point with independent-particle optics (8 atoms, 512 k-points, 128-point k-mesh for the optics, 107 bands, k·p interpolation between the k-points): 50 s on 4 vCPUs (AMD EPYC)."]}}